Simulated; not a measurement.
{"formula": "BaPdBi", "space_group": "P6_3/mmc", "property": "relaxed structure and formation energy", "method": {"name": "r²SCAN+rVV10", "program": "our DFT code"}, "notes": ["A learned potential took the relaxation's first steps, and DFT finished it. No distortion of lower symmetry was looked for, except any that an order of spins or orbitals brings, so the crystal may be unstable against one.", "The values with spin–orbit coupling rest on a further run, with no atom moved. All the others leave it out. In our tests on six compounds, our DFT code and VASP differed by 0.01 eV per atom on average in the coupling's effect on the formation energy.", "The hull is built from a list of measured and predicted phases of these elements, in the same method. Most of those were relaxed by a learned potential and then loosely by DFT, which in a few left the potential's cell as it was.", "In our tests the cohesive energies of 22 transition metals missed by 0.4 eV per atom on average, and a compound carries its elements' errors in proportion.", "Without spin–orbit coupling, which lowers free atoms of Tl, Pb, Bi and Po, the cohesive energy is too high.", "The formation energy is relative to bcc Ba, fcc Pd (ferromagnetic in r²SCAN+rVV10, unlike the real metal; the moments lower that metal by about 10 meV per Pd atom) and rhombohedral Bi."], "values": {"formation_energy_eV_per_atom": -0.839, "energy_above_hull_meV_per_atom": 6, "cohesive_energy_eV_per_atom": 3.91, "band_gap_eV": 0.0, "states_at_fermi_level_per_eV_per_atom": null, "unenhanced_sommerfeld_coefficient_mJ_per_K2_per_mol_of_atoms": null, "density_g_per_cm3": 8.03, "volume_Å3_per_atom": 31.19, "magnetic_order": "none", "formation_energy_with_spin_orbit_eV_per_atom": -0.829, "band_gap_with_spin_orbit_eV": 0.0, "states_at_fermi_level_with_spin_orbit_per_eV_per_atom": null, "dimensions_of_bonding": 3, "is_polar": false, "nearest_neighbours_Å": {"Pd–Bi": 2.71, "Ba–Pd": 3.65}, "neighbours": {"Ba": "6 Pd at 3.65 Å and 6 Bi at 3.65 Å", "Pd": "3 Bi at 2.71 Å and 6 Ba at 3.65 Å", "Bi": "3 Pd at 2.71 Å and 6 Ba at 3.65 Å"}, "lowest_mixture_of_other_formulas": [{"formula": "BaPd2Bi2", "space_group": "P2_1/m", "share_of_atoms": 0.5, "formation_energy_eV_per_atom": -0.706, "structure_is_from": "the Materials Project"}, {"formula": "Ba5Bi4", "space_group": "Cmce", "share_of_atoms": 0.3, "formation_energy_eV_per_atom": -1.187, "structure_is_by_analogy": true}, {"formula": "BaPd2", "space_group": "Fd-3m", "share_of_atoms": 0.2, "formation_energy_eV_per_atom": -0.657, "structure_is_from": "the Materials Project"}], "energy_above_that_mixture_meV_per_atom": 1}, "structure": {"cell": {"a": 4.7, "c": 9.783}, "sites": [["Ba", "2a", 0, 0, 0], ["Pd", "2c", "1/3", "2/3", 0.25], ["Bi", "2d", "1/3", "2/3", 0.75]], "relaxed_in": "r²SCAN+rVV10", "before_relaxation": {"source": "a calculated one from the Alexandria database", "space_group": "P6_3/mmc", "cell": {"a": 4.749, "c": 10.023}, "sites": [["Ba", "2a", 0, 0, 0], ["Pd", "2c", "1/3", "2/3", 0.25], ["Bi", "2d", "1/3", "2/3", 0.75]]}}, "notes_on_the_results": {"notes": ["The crystal lies 6 meV per atom above another structure of this formula, one built by analogy with a form of BaPdAs, in space group P-6m2. That structure has a formation energy of −0.845 eV per atom and 30.9 Å³ per atom, and is listed with 3 atoms in its primitive cell. On its own mesh of k-points, that structure's gap is zero in r²SCAN+rVV10.", "No lower state came from starting with parallel or opposed spins. The first, coarse run had moments, which died in the relaxation.", "No value is given for the states at the Fermi level or the Sommerfeld coefficient, since the states vary too steeply with energy there for an average to describe them."], "on_the_method": {"known_error": "On compounds with a large volume per atom in our tests, it missed measured formation enthalpies by 0.06 eV per atom and volumes by 1.7% on average. Its competing phases and elements may have used any of our builds. Put on one zero, their energies agreed within 0.13 meV per atom in nine of ten, but about one magnetic run in fifty ended in another state."}}, "run_times": {"relaxation_and_ground_state": ["The learned potential PET-MAD, first guess at the structure, which DFT may not use (6 atoms): 10 s on 4 vCPUs (AMD EPYC).", "Our DFT code, r²SCAN+rVV10 single point, 7 runs (6 atoms): from 7 s (256 k-points, light settings) to 17 s (256 k-points, spin-polarised, light settings) on 4 vCPUs (AMD EPYC), summing to 82 s.", "Our DFT code, r²SCAN+rVV10 single point, 3 runs (12 atoms, 128 k-points, spin-polarised, light settings): 9 to 12 s each on 16 vCPUs (AMD EPYC), summing to 32 s.", "Our DFT code, r²SCAN+rVV10 relaxation, 2 runs (6 atoms, 256 k-points, spin-polarised, 4 steps): 12 to 15 s each on 16 vCPUs (AMD EPYC).", "Our DFT code, r²SCAN+rVV10 single point with band energies (6 atoms, 324 k-points, bands at 114 k-points): 8 s on 16 vCPUs (AMD EPYC).", "Our DFT code, r²SCAN+rVV10 single point with density of states (6 atoms, 108 k-points, 864-point k-mesh for the density of states): 16 s on 4 vCPUs (AMD EPYC).", "Our DFT code, r²SCAN+rVV10+SOC single point with density of states (6 atoms, 108 k-points, 864-point k-mesh for the density of states): 17 s on 16 vCPUs (Intel Xeon).", "Together these used 30 vCPU-minutes."]}}